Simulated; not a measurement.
{"formula": "RhAu5Zn8", "space_group": "I-4", "property": "plasma frequency and Fermi velocity", "method": {"name": "r²SCAN", "program": "The DFT code and BoltzTraP2 26.3.1", "known_error": "In our tests on 28 metals, its plasma frequencies missed the measured ones by 13% in the median and were mostly too high, most of all in the magnets Fe and FeSn, at 1.7 and 2.6 times the measured."}, "notes": ["BoltzTraP2 interpolated the bands from 914 irreducible k-points. The sums over the Fermi surface are at 300 K, without spin–orbit coupling. The plasma frequency is Drude's, unscreened. All electrons are taken to have one mean free path λ, which isn't calculated. Correlations that make electrons heavier are left out."], "structure": {"cell": {"a": 7.727, "c": 7.534}, "sites": [["Rh", "2a", 0, 0, 0], ["Au", "2c", 0, 0.5, 0.25], ["Au", "8g", 0.1149, 0.2669, 0.6264], ["Zn", "8g", 0.0709, 0.161, 0.2929], ["Zn", "8g", 0.0905, 0.3162, 0.9701]], "relaxed_in": "r²SCAN", "starting_structure": "a calculated one from the Alexandria database"}, "values": {"plasma_frequency_eV": 6.12, "rms_fermi_velocity_1e5_m_per_s": 8.69, "resistivity_times_mean_free_path_1e-16_ohm_m2": 12.2, "lowest_plasma_frequency_eV": 5.92, "highest_plasma_frequency_eV": 6.22, "resistivity_times_mean_free_path_along_best_axis_1e-16_ohm_m2": 11.8, "resistivity_times_mean_free_path_along_worst_axis_1e-16_ohm_m2": 13.2}, "ground_state": {"method": "r²SCAN", "program": "dft", "energy_above_hull_meV_per_atom": 104, "magnetic_order": "none"}, "notes_on_the_results": {"notes": ["The plasma frequency is 6.22 eV in the ab plane and 5.92 along c, with a root mean square of 6.12. On their own k-mesh, these sums have 0.30 states per eV and atom at the Fermi level.", "The resistivity times λ is 11.8 × 10⁻¹⁶ Ω m² in the ab plane and 13.2 along c, with a harmonic mean of 12.2."]}, "run_times": {"this_property": ["r²SCAN single point with band energies, 7 runs (14 atoms, 192 k-points): from 23 s (bands at 125 k-points) to 2.3 min (bands at 914 k-points) on 16 vCPUs (Intel Xeon), summing to 7.8 min.", "BoltzTraP2, band interpolation and Boltzmann transport, 4 runs (14 atoms, 7 bands): from 11 s (52 irreducible k-points) to 20 s (914 irreducible k-points) on 4 vCPUs (Intel Xeon), summing to 66 s.", "Together these used 2.1 vCPU-hours."]}}